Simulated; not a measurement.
{"formula": "LuTeCl", "space_group": "Pmmn", "property": "spin–orbit splittings at the band edges", "method": {"name": "r²SCAN with spin–orbit coupling", "program": "dft", "known_error": "In our tests on 11 semiconductors with no atom heavier than tellurium, r²SCAN's split-off energies were typically 5% under the measured ones (in Carrier and Wei, arXiv:cond-mat/0403409), while its gaps are usually too narrow, and its spin splittings have had only one test against measurement (Sakano et al., arXiv:1205.3005)."}, "notes": ["The bands, and so the gap, were made self-consistent with spin–orbit coupling, with no atom moved.", "The crystal has an inversion, which with time reversal keeps every level twofold, so no band's spins are split.", "Coordinates of k are in the reciprocal axes of the conventional cell.", "The remaining notes are on the crystal's structure and ground state.", "The gap in r²SCAN+rVV10 is typically 20 to 30% too narrow, by our tests."], "structure": {"origin_choice": 2, "cell": {"a": 4.04, "b": 5.956, "c": 7.769}, "sites": [["Lu", "2a", 0.25, 0.25, 0.1518], ["Te", "2b", 0.25, 0.75, 0.1373], ["Cl", "2b", 0.25, 0.75, 0.6363]], "relaxed_in": "r²SCAN+rVV10", "starting_structure": "a guess, made by putting other elements into a structure that a learned potential had relaxed, and scaling its cell"}, "values": {"r²SCAN_gap_without_the_coupling_eV": 1.4, "r²SCAN_gap_with_the_coupling_eV": 1.32, "valence_top_at": "zone-boundary point k = (0, 0, 0.5)", "conduction_bottom_at": "near k = (0.5, 0.04, 0)", "valence_spin_splitting_meV": 0, "valence_spin_splitting_coefficient_α_eV_Å": 0, "conduction_spin_splitting_meV": 0, "conduction_spin_splitting_coefficient_α_eV_Å": 0}, "ground_state": {"method": "r²SCAN+rVV10", "program": "dft", "energy_above_hull_meV_per_atom": 40, "magnetic_order": "none"}, "notes_on_the_results": {"notes": ["Without the coupling, neither edge is a threefold level that lies clear of the other bands, so no split-off energy is given."]}, "run_times": {"this_property": ["r²SCAN single point, 2 runs (6 atoms): 9 s (48 k-points) and 17 s (210 k-points) on 4 vCPUs (Intel Xeon).", "r²SCAN single point with band energies, 3 runs (6 atoms, 48 k-points): from 6 s (bands at 7 k-points) to 17 s (bands at 89 k-points) on 4 vCPUs (Intel Xeon), summing to 31 s.", "r²SCAN+SOC single point with band energies (6 atoms, 48 k-points, with a search for the band edges over many further k-points): 9 s on 16 vCPUs (Intel Xeon).", "Together these used 6.2 vCPU-minutes."]}}